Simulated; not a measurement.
{"formula": "LaBiF6", "space_group": "Amm2", "property": "electric field gradients and quadrupole couplings", "method": {"name": "r²SCAN", "program": "dft", "known_error": "In our tests on 74 crystals, 83 quadrupole couplings of various elements lay typically 10% from the measured ones, and within 25% four times in five, though small ones can be far off."}, "notes": ["The gradients are for atoms at rest. Vzz is the tensor's principal value of largest size. A coupling is the size of eQVzz/h, for the isotope's tabulated quadrupole moment Q (Stone, IAEA, INDC(NDS)-0833, 2021, and for Bi arXiv:2503.19488). A site's number counts its element's sites in the structure's order. The gradients are calculated with harder PAW data than usual, which can change the gradients at elements other than Bi by about a tenth.", "Spin–orbit coupling is left out, which can move the gradients at and beside Bi. In our tests it moved some heavy elements' by next to nothing, and Bi's in Bi₂Se₃ by over half.", "The remaining notes are on the crystal's structure and ground state.", "Without spin–orbit coupling, the gap in r²SCAN of a compound of Pb, Bi or Po can be far wider than the real one, as it is in PbTe and Bi₂Te₃.", "With spin–orbit coupling a gap in r²SCAN is usually too narrow, so it needn't be nearer the real one than the gap without."], "values": {"sites": {"La": {"Vzz_1e21_V_per_m2": 9.71, "asymmetry": 0.47, "isotope": "139La", "quadrupole_coupling_size_MHz": 48.4, "highest_NQR_line_MHz": 10.1}, "Bi": {"Vzz_1e21_V_per_m2": -8.14, "asymmetry": 0.34, "Vzz_axis": "along c (towards a neighbouring F)", "isotope": "209Bi", "quadrupole_coupling_size_MHz": 83.0, "highest_NQR_line_MHz": 13.7}, "F1": {"Vzz_1e21_V_per_m2": -2.58, "asymmetry": 0.69}, "F2": {"Vzz_1e21_V_per_m2": 7.58, "asymmetry": 0.62}, "F3": {"Vzz_1e21_V_per_m2": 3.34, "asymmetry": 0.56}, "F4": {"Vzz_1e21_V_per_m2": -4.85, "asymmetry": 0.53}}}, "structure": {"cell": {"a": 7.31, "b": 3.891, "c": 7.818}, "sites": [["La", "2a", 0, 0, 0], ["Bi", "2b", 0.5, 0, 0.4684], ["F", "2a", 0, 0, 0.6919], ["F", "2b", 0.5, 0, 0.752], ["F", "4c", 0.1796, 0, 0.3885], ["F", "4c", 0.3282, 0, 0.0594]], "relaxed_in": "r²SCAN", "starting_structure": "a calculated one, made by putting other elements into a structure from the Materials Project or the Crystallography Open Database and relaxing it with the learned potential PET-OMat"}, "ground_state": {"method": "r²SCAN", "program": "dft", "energy_above_hull_meV_per_atom": 22, "magnetic_order": "none"}, "notes_on_the_results": {"notes": ["By Löwdin's projections, Bi's p orbital along the axis of Vzz holds 0.40 electrons, and the two across it 0.41 each on average. These counts move charge from anions to cations, so they compare only between sites with like neighbours, and to about 0.03 electron. In our tests an imbalance of under 0.2 electron followed the gradient poorly."]}, "run_times": {"this_property": ["r²SCAN single point with electric field gradients (8 atoms, 400 k-points, 800 eV cutoff): 42 s on 4 vCPUs (AMD EPYC).", "r²SCAN single point (8 atoms, 400 k-points): 24 s on 4 vCPUs (AMD EPYC).", "Together these used 4.4 vCPU-minutes."]}}